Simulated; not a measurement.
{"material": "amorphous Ta₀.₉Ga₀.₁O₂.₄ on GaN", "family": "amorphous insulators on GaN and silicon carbide", "design": {"channel": "GaN", "host": "Ta", "guest": "Ga", "share": 0.1, "nitrogen": 0}, "what": "one periodic stack of amorphous Ta₀.₉Ga₀.₁O₂.₄ and GaN(0001), with two interfaces", "formula": "Ga123Ta27H18N120O81", "method": "Quenched from the melt with the learned potential PET-MAD, and partly relaxed in r²SCAN with the channel's inner planes held. The barriers use this stack's line-up, HSE06 edges for the channel, and dielectric-dependent PBE0 edges for the vibrating glass. The channel is two mirrored halves, whose backs are capped with hydrogen and face each other across a gap.", "check_against_measurements": {"summary": "Barriers for holes were compared with 18 photoemission values from three groups, mostly of simple oxides on GaN. A change of insulator within one group's values was 0.63 eV off, against 1.03 eV for predicting no change, but among the metal oxides alone it was hardly better than predicting no change. Barriers for electrons failed the same check (1.6 eV off, no better than no change), and oxynitrides, the interface's own dipole and the other properties are unchecked.", "properties": {"barrier for holes": {"bar": "missed, with an error in a change of 0.63 eV, where 0.5 was allowed and predicting no change gives 1.03", "least_change_taken_as_resolved": "0.65 eV"}}, "failed": {"barrier for electrons": "an error in a change of 1.63 eV, against a bar of 0.50 and 1.60 for predicting no change"}}, "known_limit": "Against 12 measured cases on GaN and SiC, ten of this method's conduction edges were within about 0.8 eV, as often high as low. MgO's was about 3 eV too low, and that of an oxide of Al and Ti 1.5 eV too high. So a change in the barrier for electrons between insulators was no better than predicting none.", "caveats": ["By our own rule, a cell is partly crystallised if its cations' strongest Bragg peak is over half a perfect crystal's. Glassy ones have 0.15 to 0.4 of it, and some lie between.", "The hybrid's gaps of these glasses can miss those of real films by about 2 eV either way. Silica's is 9.9 eV against a measured 8.9 (Afanas'ev and Stesmans, 2000), and MgO's barriers on GaN are 2.3 eV for holes and 0.1 for electrons, against a measured 1.2 and 2.8 (Supardan and colleagues, 2019)."], "against_photoemission": "This very pair wasn't compared. In the check's Ta₂O₅ on GaN, the insulator's conduction edge over the channel's valence edge is 0.78 eV above one group's measured value, and the barrier for holes is 0.44 eV above one group's measured value. This design may miss by another amount.", "quench_ps": 13.8, "partly_crystallised": false, "strongest_bragg_peak_of_the_cations": 0.233, "barriers_ev": {"electrons": 1.538, "holes": 0.963}, "r2scan_gap_at_one_k_point_ev": 2.422, "largest_force_left_ev_angstrom": 0.259, "structure_from_learned_potential": {"lattice_angstrom": [[9.567, 5.524, 0.0], [-9.567, 5.524, 0.0], [0.0, 0.0, 46.29]], "sites_fractional": [["Ga", 0.9999, 0.5018, 0.6043], ["Ga", 0.1699, 0.8377, 0.6011], ["Ga", 0.0055, 0.9988, 0.6088], ["Ga", 0.1682, 0.3401, 0.6045], ["Ga", 0.3429, 0.68, 0.6097], ["Ga", 0.3361, 0.1739, 0.6068], ["Ga", 0.5062, 0.5069, 0.6057], ["Ga", 0.6716, 0.8362, 0.606], ["Ga", 0.5105, 0.0062, 0.6057], ["Ga", 0.6713, 0.3377, 0.605], ["Ga", 0.8325, 0.666, 0.6039], ["Ga", 0.8399, 0.1711, 0.6052], ["N", 0.1723, 0.6713, 0.5933], ["N", 0.3381, 0.0067, 0.5937], ["N", 0.167, 0.1691, 0.5933], ["N", 0.3383, 0.5099, 0.5935], ["N", 0.5065, 0.8384, 0.592], ["N", 0.5018, 0.3369, 0.5923], ["N", 0.6681, 0.669, 0.591], ["N", 0.8411, 0.0019, 0.5932], ["N", 0.6733, 0.1722, 0.5917], ["N", 0.836, 0.5032, 0.5903], ["N", 0.0017, 0.8338, 0.5916], ["N", 0.005, 0.339, 0.5905], ["Ga", 0.1679, 0.6659, 0.55], ["Ga", 0.3353, 0.0024, 0.5499], ["Ga", 0.1659, 0.1664, 0.5506], ["Ga", 0.3346, 0.5023, 0.5507], ["Ga", 0.5006, 0.8332, 0.5503], ["Ga", 0.5004, 0.3342, 0.5501], ["Ga", 0.6663, 0.6668, 0.5494], ["Ga", 0.8345, 0.9998, 0.5507], ["Ga", 0.668, 0.1676, 0.5498], ["Ga", 0.8334, 0.5001, 0.5491], ["Ga", 0.999, 0.8335, 0.5493], ["Ga", 0.0005, 0.3337, 0.5492], ["N", 0.0, 0.5, 0.5362], ["N", 0.1667, 0.8333, 0.5362], ["N", 0.0, 0.0, 0.5362], ["N", 0.1667, 0.3333, 0.5362], ["N", 0.3333, 0.6667, 0.5362], ["N", 0.3333, 0.1667, 0.5362], ["N", 0.5, 0.5, 0.5362], ["N", 0.6667, 0.8333, 0.5362], ["N", 0.5, 0.0, 0.5362], ["N", 0.6667, 0.3333, 0.5362], ["N", 0.8333, 0.6667, 0.5362], ["N", 0.8333, 0.1667, 0.5362], ["Ga", 0.0, 0.5, 0.4939], ["Ga", 0.1667, 0.8333, 0.4939], ["Ga", 0.0, 0.0, 0.4939], ["Ga", 0.1667, 0.3333, 0.4939], ["Ga", 0.3333, 0.6667, 0.4939], ["Ga", 0.3333, 0.1667, 0.4939], ["Ga", 0.5, 0.5, 0.4939], ["Ga", 0.6667, 0.8333, 0.4939], ["Ga", 0.5, 0.0, 0.4939], ["Ga", 0.6667, 0.3333, 0.4939], ["Ga", 0.8333, 0.6667, 0.4939], ["Ga", 0.8333, 0.1667, 0.4939], ["N", 0.1667, 0.6667, 0.4801], ["N", 0.3333, 1.0, 0.4801], ["N", 0.1667, 0.1667, 0.4801], ["N", 0.3333, 0.5, 0.4801], ["N", 0.5, 0.8333, 0.4801], ["N", 0.5, 0.3333, 0.4801], ["N", 0.6667, 0.6667, 0.4801], ["N", 0.8333, 1.0, 0.4801], ["N", 0.6667, 0.1667, 0.4801], ["N", 0.8333, 0.5, 0.4801], ["N", 0.0, 0.8333, 0.4801], ["N", 1.0, 0.3333, 0.4801], ["Ga", 0.1667, 0.6667, 0.4378], ["Ga", 0.3333, 1.0, 0.4378], ["Ga", 0.1667, 0.1667, 0.4378], ["Ga", 0.3333, 0.5, 0.4378], ["Ga", 0.5, 0.8333, 0.4378], ["Ga", 0.5, 0.3333, 0.4378], ["Ga", 0.6667, 0.6667, 0.4378], ["Ga", 0.8333, 1.0, 0.4378], ["Ga", 0.6667, 0.1667, 0.4378], ["Ga", 0.8333, 0.5, 0.4378], ["Ga", 0.0, 0.8333, 0.4378], ["Ga", 1.0, 0.3333, 0.4378], ["N", 0.0, 0.5, 0.424], ["N", 0.1667, 0.8333, 0.424], ["N", 0.0, 0.0, 0.424], ["N", 0.1667, 0.3333, 0.424], ["N", 0.3333, 0.6667, 0.424], ["N", 0.3333, 0.1667, 0.424], ["N", 0.5, 0.5, 0.424], ["N", 0.6667, 0.8333, 0.424], ["N", 0.5, 0.0, 0.424], ["N", 0.6667, 0.3333, 0.424], ["N", 0.8333, 0.6667, 0.424], ["N", 0.8333, 0.1667, 0.424], ["Ga", 0.0, 0.5, 0.3817], ["Ga", 0.1667, 0.8333, 0.3817], ["Ga", 0.0, 0.0, 0.3817], ["Ga", 0.1667, 0.3333, 0.3817], ["Ga", 0.3333, 0.6667, 0.3817], ["Ga", 0.3333, 0.1667, 0.3817], ["Ga", 0.5, 0.5, 0.3817], ["Ga", 0.6667, 0.8333, 0.3817], ["Ga", 0.5, 0.0, 0.3817], ["Ga", 0.6667, 0.3333, 0.3817], ["Ga", 0.8333, 0.6667, 0.3817], ["Ga", 0.8333, 0.1667, 0.3817], ["N", 0.1667, 0.6667, 0.3679], ["N", 0.3333, 1.0, 0.3679], ["N", 0.1667, 0.1667, 0.3679], ["N", 0.3333, 0.5, 0.3679], ["N", 0.5, 0.8333, 0.3679], ["N", 0.5, 0.3333, 0.3679], ["N", 0.6667, 0.6667, 0.3679], ["N", 0.8333, 1.0, 0.3679], ["N", 0.6667, 0.1667, 0.3679], ["N", 0.8333, 0.5, 0.3679], ["N", 0.0, 0.8333, 0.3679], ["N", 1.0, 0.3333, 0.3679], ["H", 0.3333, 1.0, 0.3458], ["H", 0.1667, 0.1667, 0.3458], ["H", 0.3333, 0.5, 0.3458], ["H", 0.5, 0.8333, 0.3458], ["H", 0.6667, 0.6667, 0.3458], ["H", 0.6667, 0.1667, 0.3458], ["H", 0.8333, 0.5, 0.3458], ["H", 0.0, 0.8333, 0.3458], ["H", 1.0, 0.3333, 0.3458], ["Ga", 0.9915, 0.5003, 0.0006], ["Ga", 0.1615, 0.8314, 0.0005], ["Ga", 0.9941, 0.9995, 0.0019], ["Ga", 0.1661, 0.3301, 0.9995], ["Ga", 0.3199, 0.6626, 0.9975], ["Ga", 0.3278, 0.1622, 0.0008], ["Ga", 0.4992, 0.5013, 0.0009], ["Ga", 0.6626, 0.8304, 0.9996], ["Ga", 0.4976, 0.0024, 0.9999], ["Ga", 0.6626, 0.3324, 0.001], ["Ga", 0.8325, 0.6702, 0.0011], ["Ga", 0.8288, 0.1644, 0.0016], ["N", 0.1592, 0.6646, 0.0145], ["N", 0.3285, 0.9963, 0.0142], ["N", 0.1633, 0.1644, 0.0148], ["N", 0.3305, 0.5018, 0.0125], ["N", 0.4925, 0.8299, 0.0113], ["N", 0.4946, 0.3316, 0.0137], ["N", 0.6646, 0.6674, 0.0149], ["N", 0.8263, 0.9967, 0.015], ["N", 0.6639, 0.1672, 0.0148], ["N", 0.8262, 0.5001, 0.0146], ["N", 0.9984, 0.8345, 0.0149], ["N", 0.9993, 0.3347, 0.0125], ["Ga", 0.1662, 0.6666, 0.0561], ["Ga", 0.3326, 0.9993, 0.0561], ["Ga", 0.1665, 0.1665, 0.0564], ["Ga", 0.3331, 0.5009, 0.0553], ["Ga", 0.4989, 0.8326, 0.0549], ["Ga", 0.4994, 0.3332, 0.0561], ["Ga", 0.6669, 0.6672, 0.0564], ["Ga", 0.8323, 0.9991, 0.0566], ["Ga", 0.6662, 0.1667, 0.0564], ["Ga", 0.8325, 0.5003, 0.0564], ["Ga", 0.0002, 0.8335, 0.0565], ["Ga", 0.0004, 0.3337, 0.0556], ["N", 0.0, 0.5, 0.0699], ["N", 0.1667, 0.8333, 0.0699], ["N", 0.0, 0.0, 0.0699], ["N", 0.1667, 0.3333, 0.0699], ["N", 0.3333, 0.6667, 0.0699], ["N", 0.3333, 0.1667, 0.0699], ["N", 0.5, 0.5, 0.0699], ["N", 0.6667, 0.8333, 0.0699], ["N", 0.5, 0.0, 0.0699], ["N", 0.6667, 0.3333, 0.0699], ["N", 0.8333, 0.6667, 0.0699], ["N", 0.8333, 0.1667, 0.0699], ["Ga", 0.0, 0.5, 0.1122], ["Ga", 0.1667, 0.8333, 0.1122], ["Ga", 0.0, 0.0, 0.1122], ["Ga", 0.1667, 0.3333, 0.1122], ["Ga", 0.3333, 0.6667, 0.1122], ["Ga", 0.3333, 0.1667, 0.1122], ["Ga", 0.5, 0.5, 0.1122], ["Ga", 0.6667, 0.8333, 0.1122], ["Ga", 0.5, 0.0, 0.1122], ["Ga", 0.6667, 0.3333, 0.1122], ["Ga", 0.8333, 0.6667, 0.1122], ["Ga", 0.8333, 0.1667, 0.1122], ["N", 0.1667, 0.6667, 0.126], ["N", 0.3333, 1.0, 0.126], ["N", 0.1667, 0.1667, 0.126], ["N", 0.3333, 0.5, 0.126], ["N", 0.5, 0.8333, 0.126], ["N", 0.5, 0.3333, 0.126], ["N", 0.6667, 0.6667, 0.126], ["N", 0.8333, 1.0, 0.126], ["N", 0.6667, 0.1667, 0.126], ["N", 0.8333, 0.5, 0.126], ["N", 0.0, 0.8333, 0.126], ["N", 1.0, 0.3333, 0.126], ["Ga", 0.1667, 0.6667, 0.1683], ["Ga", 0.3333, 1.0, 0.1683], ["Ga", 0.1667, 0.1667, 0.1683], ["Ga", 0.3333, 0.5, 0.1683], ["Ga", 0.5, 0.8333, 0.1683], ["Ga", 0.5, 0.3333, 0.1683], ["Ga", 0.6667, 0.6667, 0.1683], ["Ga", 0.8333, 1.0, 0.1683], ["Ga", 0.6667, 0.1667, 0.1683], ["Ga", 0.8333, 0.5, 0.1683], ["Ga", 0.0, 0.8333, 0.1683], ["Ga", 1.0, 0.3333, 0.1683], ["N", 0.0, 0.5, 0.1821], ["N", 0.1667, 0.8333, 0.1821], ["N", 0.0, 0.0, 0.1821], ["N", 0.1667, 0.3333, 0.1821], ["N", 0.3333, 0.6667, 0.1821], ["N", 0.3333, 0.1667, 0.1821], ["N", 0.5, 0.5, 0.1821], ["N", 0.6667, 0.8333, 0.1821], ["N", 0.5, 0.0, 0.1821], ["N", 0.6667, 0.3333, 0.1821], ["N", 0.8333, 0.6667, 0.1821], ["N", 0.8333, 0.1667, 0.1821], ["Ga", 0.0, 0.5, 0.2244], ["Ga", 0.1667, 0.8333, 0.2244], ["Ga", 0.0, 0.0, 0.2244], ["Ga", 0.1667, 0.3333, 0.2244], ["Ga", 0.3333, 0.6667, 0.2244], ["Ga", 0.3333, 0.1667, 0.2244], ["Ga", 0.5, 0.5, 0.2244], ["Ga", 0.6667, 0.8333, 0.2244], ["Ga", 0.5, 0.0, 0.2244], ["Ga", 0.6667, 0.3333, 0.2244], ["Ga", 0.8333, 0.6667, 0.2244], ["Ga", 0.8333, 0.1667, 0.2244], ["N", 0.1667, 0.6667, 0.2383], ["N", 0.3333, 1.0, 0.2383], ["N", 0.1667, 0.1667, 0.2383], ["N", 0.3333, 0.5, 0.2383], ["N", 0.5, 0.8333, 0.2383], ["N", 0.5, 0.3333, 0.2383], ["N", 0.6667, 0.6667, 0.2383], ["N", 0.8333, 1.0, 0.2383], ["N", 0.6667, 0.1667, 0.2383], ["N", 0.8333, 0.5, 0.2383], ["N", 0.0, 0.8333, 0.2383], ["N", 1.0, 0.3333, 0.2383], ["H", 0.3333, 1.0, 0.2603], ["H", 0.1667, 0.1667, 0.2603], ["H", 0.3333, 0.5, 0.2603], ["H", 0.5, 0.8333, 0.2603], ["H", 0.6667, 0.6667, 0.2603], ["H", 0.6667, 0.1667, 0.2603], ["H", 0.8333, 0.5, 0.2603], ["H", 0.0, 0.8333, 0.2603], ["H", 1.0, 0.3333, 0.2603], ["O", 0.0149, 0.8191, 0.8267], ["O", 0.4233, 0.292, 0.9172], ["O", 0.4255, 0.3787, 0.8556], ["O", 0.0171, 0.4029, 0.7911], ["Ta", 0.4954, 0.1681, 0.9351], ["O", 0.5471, 0.614, 0.904], ["Ta", 0.1191, 0.6421, 0.7144], ["Ta", 0.0055, 0.8654, 0.935], ["O", 0.2605, 0.6687, 0.8022], ["O", 0.8891, 0.1962, 0.6428], ["O", 0.9291, 0.5417, 0.7291], ["Ta", 0.9867, 0.3374, 0.6701], ["O", 0.9835, 0.6177, 0.7879], ["O", 0.6894, 0.814, 0.6445], ["O", 0.2456, 0.7077, 0.9018], ["O", 0.3102, 0.3354, 0.7031], ["Ta", 0.5073, 0.7431, 0.7314], ["O", 0.2909, 0.4194, 0.8035], ["O", 0.1295, 0.5129, 0.6902], ["Ta", 0.8656, 0.9143, 0.7592], ["O", 0.5774, 0.9226, 0.7491], ["Ta", 0.8927, 0.441, 0.7648], ["O", 0.9991, 0.8673, 0.7548], ["O", 0.1943, 0.3048, 0.9615], ["O", 0.053, 0.3147, 0.8523], ["O", 0.543, 0.1351, 0.8474], ["Ta", 0.2822, 0.7196, 0.8625], ["O", 0.5955, 0.1154, 0.785], ["O", 0.8128, 0.6491, 0.6432], ["O", 0.9546, 0.01, 0.8622], ["Ta", 0.3926, 0.4771, 0.8825], ["O", 0.4975, 0.0429, 0.9616], ["O", 0.4003, 0.6015, 0.7561], ["O", 0.3394, 0.5787, 0.8596], ["Ta", 0.1311, 0.2166, 0.7268], ["O", 0.0264, 0.7373, 0.9125], ["O", 0.8799, 0.9661, 0.7989], ["O", 0.2578, 0.9146, 0.6655], ["O", 0.6749, 0.8218, 0.959], ["Ga", 0.9444, 0.1673, 0.8744], ["O", 0.3351, 0.2151, 0.6462], ["O", 0.983, 0.9969, 0.9623], ["O", 0.2345, 0.3536, 0.9034], ["O", 0.2018, 0.1452, 0.7575], ["O", 0.7007, 0.5347, 0.6906], ["Ta", 0.2209, 0.9893, 0.7477], ["Ta", 0.8058, 0.4224, 0.9289], ["O", 0.0322, 0.2269, 0.6934], ["Ta", 0.1189, 0.6495, 0.9343], ["O", 0.3334, 0.1562, 0.9606], ["Ta", 0.337, 0.3636, 0.6639], ["Ta", 0.4138, 0.8956, 0.6725], ["O", 0.8107, 0.1361, 0.9628], ["O", 0.8434, 0.7047, 0.9615], ["O", 0.8403, 0.3492, 0.6875], ["O", 0.1633, 0.6019, 0.7499], ["Ta", 0.5944, 0.0984, 0.7415], ["O", 0.6917, 0.7726, 0.7471], ["Ta", 0.2362, 0.2222, 0.9311], ["Ga", 0.3434, 0.3044, 0.82], ["O", 0.6798, 0.2532, 0.9104], ["Ta", 0.709, 0.7041, 0.6729], ["O", 0.0066, 0.6834, 0.6809], ["Ta", 0.0133, 0.9848, 0.8276], ["Ta", 0.6726, 0.6603, 0.9366], ["O", 0.4848, 0.2918, 0.8051], ["Ta", 0.0739, 0.8897, 0.6807], ["O", 0.663, 0.9874, 0.9131], ["O", 0.8762, 0.8318, 0.6907], ["O", 0.7285, 0.3989, 0.7803], ["O", 0.1314, 0.8123, 0.9602], ["O", 0.4802, 0.8605, 0.8651], ["O", 0.3612, 0.737, 0.6476], ["O", 0.5349, 0.0168, 0.6444], ["O", 0.2483, 0.6399, 0.9597], ["O", 0.5443, 0.0335, 0.7018], ["O", 0.2608, 0.854, 0.8423], ["Ta", 0.1343, 0.7489, 0.8096], ["O", 0.6627, 0.3299, 0.9606], ["O", 0.9607, 0.1442, 0.9134], ["O", 0.9768, 0.4835, 0.6432], ["O", 0.052, 0.9606, 0.6454], ["O", 0.7986, 0.353, 0.8311], ["O", 0.9547, 0.515, 0.9615], ["O", 0.7396, 0.5383, 0.9179], ["O", 0.1887, 0.131, 0.8226], ["Ta", 0.5846, 0.0455, 0.8778], ["O", 0.4383, 0.043, 0.9049], ["O", 0.7774, 0.2535, 0.7428], ["O", 0.3674, 0.7609, 0.7078], ["O", 0.7645, 0.1145, 0.8646], ["O", 0.8349, 0.8427, 0.9177], ["O", 0.935, 0.0777, 0.7388], ["O", 0.2251, 0.8983, 0.7818], ["O", 0.5623, 0.6887, 0.6972], ["O", 0.1513, 0.3616, 0.7485], ["O", 0.4165, 0.0951, 0.7426], ["Ga", 0.9816, 0.4064, 0.8336], ["O", 0.1412, 0.0344, 0.9169], ["O", 0.1851, 0.3678, 0.6456], ["Ta", 0.8186, 0.4937, 0.6689], ["Ta", 0.6215, 0.2469, 0.813], ["O", 0.1762, 0.8425, 0.7187], ["O", 0.9825, 0.4815, 0.9115], ["O", 0.1455, 0.0431, 0.7071], ["O", 0.4994, 0.5144, 0.6474], ["Ta", 0.8084, 0.0119, 0.9354], ["Ta", 0.2275, 0.5095, 0.78], ["O", 0.6843, 0.3675, 0.6436], ["O", 0.5426, 0.534, 0.962], ["O", 0.0932, 0.5969, 0.8437]]}, "structure_after_r2scan": {"lattice_angstrom": [[9.567, 5.524, 0.0], [-9.567, 5.524, 0.0], [0.0, 0.0, 46.29]], "sites_fractional": [["Ga", 0.0018, 0.5004, 0.6047], ["Ga", 0.1746, 0.8386, 0.6086], ["Ga", 0.0039, 0.9961, 0.608], ["Ga", 0.1689, 0.3371, 0.604], ["Ga", 0.3424, 0.6769, 0.6098], ["Ga", 0.3366, 0.1703, 0.6055], ["Ga", 0.5073, 0.5044, 0.6052], ["Ga", 0.6733, 0.8339, 0.6059], ["Ga", 0.5047, 0.0048, 0.6068], ["Ga", 0.672, 0.3367, 0.6052], ["Ga", 0.8369, 0.6655, 0.6045], ["Ga", 0.8391, 0.1669, 0.604], ["N", 0.1736, 0.6709, 0.5943], ["N", 0.337, 0.0043, 0.5928], ["N", 0.167, 0.1671, 0.5928], ["N", 0.3393, 0.5081, 0.5934], ["N", 0.507, 0.8381, 0.5933], ["N", 0.5033, 0.3357, 0.5919], ["N", 0.6708, 0.6667, 0.5912], ["N", 0.8401, 0.9986, 0.5923], ["N", 0.6711, 0.1684, 0.5924], ["N", 0.8374, 0.5012, 0.5906], ["N", 0.0065, 0.8323, 0.5926], ["N", 0.0049, 0.3364, 0.5905], ["Ga", 0.1683, 0.668, 0.5512], ["Ga", 0.3334, 0.0002, 0.5505], ["Ga", 0.1659, 0.1659, 0.5503], ["Ga", 0.3346, 0.5024, 0.5506], ["Ga", 0.5007, 0.8337, 0.5508], ["Ga", 0.5004, 0.3337, 0.5499], ["Ga", 0.6672, 0.6666, 0.5496], ["Ga", 0.8346, 0.9992, 0.5502], ["Ga", 0.6667, 0.1666, 0.5502], ["Ga", 0.8338, 0.5003, 0.5494], ["Ga", 0.0014, 0.8334, 0.5505], ["Ga", 0.0006, 0.334, 0.5492], ["N", 0.0, 0.5, 0.5362], ["N", 0.1667, 0.8333, 0.5362], ["N", 0.0, 0.0, 0.5362], ["N", 0.1667, 0.3333, 0.5362], ["N", 0.3333, 0.6667, 0.5362], ["N", 0.3333, 0.1667, 0.5362], ["N", 0.5, 0.5, 0.5362], ["N", 0.6667, 0.8333, 0.5362], ["N", 0.5, 0.0, 0.5362], ["N", 0.6667, 0.3333, 0.5362], ["N", 0.8333, 0.6667, 0.5362], ["N", 0.8333, 0.1667, 0.5362], ["Ga", 0.0, 0.5, 0.4939], ["Ga", 0.1667, 0.8333, 0.4939], ["Ga", 0.0, 0.0, 0.4939], ["Ga", 0.1667, 0.3333, 0.4939], ["Ga", 0.3333, 0.6667, 0.4939], ["Ga", 0.3333, 0.1667, 0.4939], ["Ga", 0.5, 0.5, 0.4939], ["Ga", 0.6667, 0.8333, 0.4939], ["Ga", 0.5, 0.0, 0.4939], ["Ga", 0.6667, 0.3333, 0.4939], ["Ga", 0.8333, 0.6667, 0.4939], ["Ga", 0.8333, 0.1667, 0.4939], ["N", 0.1667, 0.6667, 0.4801], ["N", 0.3333, 1.0, 0.4801], ["N", 0.1667, 0.1667, 0.4801], ["N", 0.3333, 0.5, 0.4801], ["N", 0.5, 0.8333, 0.4801], ["N", 0.5, 0.3333, 0.4801], ["N", 0.6667, 0.6667, 0.4801], ["N", 0.8333, 1.0, 0.4801], ["N", 0.6667, 0.1667, 0.4801], ["N", 0.8333, 0.5, 0.4801], ["N", 0.0, 0.8333, 0.4801], ["N", 1.0, 0.3333, 0.4801], ["Ga", 0.1667, 0.6667, 0.4378], ["Ga", 0.3333, 1.0, 0.4378], ["Ga", 0.1667, 0.1667, 0.4378], ["Ga", 0.3333, 0.5, 0.4378], ["Ga", 0.5, 0.8333, 0.4378], ["Ga", 0.5, 0.3333, 0.4378], ["Ga", 0.6667, 0.6667, 0.4378], ["Ga", 0.8333, 1.0, 0.4378], ["Ga", 0.6667, 0.1667, 0.4378], ["Ga", 0.8333, 0.5, 0.4378], ["Ga", 0.0, 0.8333, 0.4378], ["Ga", 1.0, 0.3333, 0.4378], ["N", 0.0, 0.5, 0.424], ["N", 0.1667, 0.8333, 0.424], ["N", 0.0, 0.0, 0.424], ["N", 0.1667, 0.3333, 0.424], ["N", 0.3333, 0.6667, 0.424], ["N", 0.3333, 0.1667, 0.424], ["N", 0.5, 0.5, 0.424], ["N", 0.6667, 0.8333, 0.424], ["N", 0.5, 0.0, 0.424], ["N", 0.6667, 0.3333, 0.424], ["N", 0.8333, 0.6667, 0.424], ["N", 0.8333, 0.1667, 0.424], ["Ga", 0.0, 0.5, 0.3817], ["Ga", 0.1667, 0.8333, 0.3817], ["Ga", 0.0, 0.0, 0.3817], ["Ga", 0.1667, 0.3333, 0.3817], ["Ga", 0.3333, 0.6667, 0.3817], ["Ga", 0.3333, 0.1667, 0.3817], ["Ga", 0.5, 0.5, 0.3817], ["Ga", 0.6667, 0.8333, 0.3817], ["Ga", 0.5, 0.0, 0.3817], ["Ga", 0.6667, 0.3333, 0.3817], ["Ga", 0.8333, 0.6667, 0.3817], ["Ga", 0.8333, 0.1667, 0.3817], ["N", 0.1667, 0.6667, 0.3679], ["N", 0.3333, 1.0, 0.3679], ["N", 0.1667, 0.1667, 0.3679], ["N", 0.3333, 0.5, 0.3679], ["N", 0.5, 0.8333, 0.3679], ["N", 0.5, 0.3333, 0.3679], ["N", 0.6667, 0.6667, 0.3679], ["N", 0.8333, 1.0, 0.3679], ["N", 0.6667, 0.1667, 0.3679], ["N", 0.8333, 0.5, 0.3679], ["N", 0.0, 0.8333, 0.3679], ["N", 1.0, 0.3333, 0.3679], ["H", 0.3333, 1.0, 0.3458], ["H", 0.1667, 0.1667, 0.3458], ["H", 0.3333, 0.5, 0.3458], ["H", 0.5, 0.8333, 0.3458], ["H", 0.6667, 0.6667, 0.3458], ["H", 0.6667, 0.1667, 0.3458], ["H", 0.8333, 0.5, 0.3458], ["H", 0.0, 0.8333, 0.3458], ["H", 1.0, 0.3333, 0.3458], ["Ga", 0.9903, 0.4982, 0.0007], ["Ga", 0.1611, 0.8292, 1.0], ["Ga", 0.9978, 0.0004, 0.0007], ["Ga", 0.1644, 0.3298, 0.9998], ["Ga", 0.3193, 0.6604, 0.9974], ["Ga", 0.3256, 0.1614, 1.0], ["Ga", 0.4996, 0.5001, 0.0011], ["Ga", 0.6629, 0.829, 0.9996], ["Ga", 0.4958, 0.002, 0.9992], ["Ga", 0.6612, 0.3307, 0.0004], ["Ga", 0.8321, 0.6692, 0.0012], ["Ga", 0.8299, 0.1632, 0.0009], ["N", 0.1585, 0.6631, 0.0143], ["N", 0.3272, 0.9956, 0.0138], ["N", 0.1635, 0.1648, 0.0148], ["N", 0.3306, 0.5005, 0.0126], ["N", 0.4925, 0.8297, 0.0109], ["N", 0.4937, 0.3292, 0.0136], ["N", 0.6649, 0.6671, 0.0151], ["N", 0.8287, 0.9957, 0.0143], ["N", 0.6642, 0.1656, 0.0141], ["N", 0.8248, 0.4985, 0.0145], ["N", 0.9992, 0.8348, 0.0145], ["N", 0.9978, 0.3333, 0.013], ["Ga", 0.166, 0.6666, 0.056], ["Ga", 0.3323, 0.9993, 0.0558], ["Ga", 0.1665, 0.1663, 0.0563], ["Ga", 0.3329, 0.5005, 0.0554], ["Ga", 0.4987, 0.8326, 0.0548], ["Ga", 0.4991, 0.3326, 0.0559], ["Ga", 0.667, 0.6673, 0.0565], ["Ga", 0.8329, 0.999, 0.0561], ["Ga", 0.6663, 0.1665, 0.056], ["Ga", 0.8321, 0.4999, 0.0563], ["Ga", 0.0004, 0.8339, 0.0562], ["Ga", 0.0001, 0.3335, 0.0557], ["N", 0.0, 0.5, 0.0699], ["N", 0.1667, 0.8333, 0.0699], ["N", 0.0, 0.0, 0.0699], ["N", 0.1667, 0.3333, 0.0699], ["N", 0.3333, 0.6667, 0.0699], ["N", 0.3333, 0.1667, 0.0699], ["N", 0.5, 0.5, 0.0699], ["N", 0.6667, 0.8333, 0.0699], ["N", 0.5, 0.0, 0.0699], ["N", 0.6667, 0.3333, 0.0699], ["N", 0.8333, 0.6667, 0.0699], ["N", 0.8333, 0.1667, 0.0699], ["Ga", 0.0, 0.5, 0.1122], ["Ga", 0.1667, 0.8333, 0.1122], ["Ga", 0.0, 0.0, 0.1122], ["Ga", 0.1667, 0.3333, 0.1122], ["Ga", 0.3333, 0.6667, 0.1122], ["Ga", 0.3333, 0.1667, 0.1122], ["Ga", 0.5, 0.5, 0.1122], ["Ga", 0.6667, 0.8333, 0.1122], ["Ga", 0.5, 0.0, 0.1122], ["Ga", 0.6667, 0.3333, 0.1122], ["Ga", 0.8333, 0.6667, 0.1122], ["Ga", 0.8333, 0.1667, 0.1122], ["N", 0.1667, 0.6667, 0.126], ["N", 0.3333, 1.0, 0.126], ["N", 0.1667, 0.1667, 0.126], ["N", 0.3333, 0.5, 0.126], ["N", 0.5, 0.8333, 0.126], ["N", 0.5, 0.3333, 0.126], ["N", 0.6667, 0.6667, 0.126], ["N", 0.8333, 1.0, 0.126], ["N", 0.6667, 0.1667, 0.126], ["N", 0.8333, 0.5, 0.126], ["N", 0.0, 0.8333, 0.126], ["N", 1.0, 0.3333, 0.126], ["Ga", 0.1667, 0.6667, 0.1683], ["Ga", 0.3333, 1.0, 0.1683], ["Ga", 0.1667, 0.1667, 0.1683], ["Ga", 0.3333, 0.5, 0.1683], ["Ga", 0.5, 0.8333, 0.1683], ["Ga", 0.5, 0.3333, 0.1683], ["Ga", 0.6667, 0.6667, 0.1683], ["Ga", 0.8333, 1.0, 0.1683], ["Ga", 0.6667, 0.1667, 0.1683], ["Ga", 0.8333, 0.5, 0.1683], ["Ga", 0.0, 0.8333, 0.1683], ["Ga", 1.0, 0.3333, 0.1683], ["N", 0.0, 0.5, 0.1821], ["N", 0.1667, 0.8333, 0.1821], ["N", 0.0, 0.0, 0.1821], ["N", 0.1667, 0.3333, 0.1821], ["N", 0.3333, 0.6667, 0.1821], ["N", 0.3333, 0.1667, 0.1821], ["N", 0.5, 0.5, 0.1821], ["N", 0.6667, 0.8333, 0.1821], ["N", 0.5, 0.0, 0.1821], ["N", 0.6667, 0.3333, 0.1821], ["N", 0.8333, 0.6667, 0.1821], ["N", 0.8333, 0.1667, 0.1821], ["Ga", 0.0, 0.5, 0.2244], ["Ga", 0.1667, 0.8333, 0.2244], ["Ga", 0.0, 0.0, 0.2244], ["Ga", 0.1667, 0.3333, 0.2244], ["Ga", 0.3333, 0.6667, 0.2244], ["Ga", 0.3333, 0.1667, 0.2244], ["Ga", 0.5, 0.5, 0.2244], ["Ga", 0.6667, 0.8333, 0.2244], ["Ga", 0.5, 0.0, 0.2244], ["Ga", 0.6667, 0.3333, 0.2244], ["Ga", 0.8333, 0.6667, 0.2244], ["Ga", 0.8333, 0.1667, 0.2244], ["N", 0.1667, 0.6667, 0.2383], ["N", 0.3333, 1.0, 0.2383], ["N", 0.1667, 0.1667, 0.2383], ["N", 0.3333, 0.5, 0.2383], ["N", 0.5, 0.8333, 0.2383], ["N", 0.5, 0.3333, 0.2383], ["N", 0.6667, 0.6667, 0.2383], ["N", 0.8333, 1.0, 0.2383], ["N", 0.6667, 0.1667, 0.2383], ["N", 0.8333, 0.5, 0.2383], ["N", 0.0, 0.8333, 0.2383], ["N", 1.0, 0.3333, 0.2383], ["H", 0.3333, 1.0, 0.2603], ["H", 0.1667, 0.1667, 0.2603], ["H", 0.3333, 0.5, 0.2603], ["H", 0.5, 0.8333, 0.2603], ["H", 0.6667, 0.6667, 0.2603], ["H", 0.6667, 0.1667, 0.2603], ["H", 0.8333, 0.5, 0.2603], ["H", 0.0, 0.8333, 0.2603], ["H", 1.0, 0.3333, 0.2603], ["O", 0.0456, 0.8019, 0.8264], ["O", 0.3952, 0.285, 0.9167], ["O", 0.4061, 0.3369, 0.8572], ["O", 0.0235, 0.376, 0.7905], ["Ta", 0.4789, 0.1629, 0.9344], ["O", 0.5449, 0.5903, 0.9051], ["Ta", 0.1244, 0.6225, 0.7121], ["Ta", 0.0094, 0.8515, 0.934], ["O", 0.2693, 0.6427, 0.7962], ["O", 0.8793, 0.1741, 0.6419], ["O", 0.9258, 0.5166, 0.727], ["Ta", 0.9773, 0.3143, 0.6687], ["O", 0.9924, 0.5945, 0.7873], ["O", 0.6954, 0.8072, 0.6439], ["O", 0.2386, 0.6861, 0.9012], ["O", 0.3106, 0.3155, 0.7016], ["Ta", 0.5068, 0.7166, 0.7306], ["O", 0.2956, 0.395, 0.8032], ["O", 0.1246, 0.4938, 0.6881], ["Ta", 0.8829, 0.8551, 0.7477], ["O", 0.5845, 0.8901, 0.7509], ["Ta", 0.9096, 0.4269, 0.7631], ["O", 0.025, 0.8153, 0.739], ["O", 0.1769, 0.301, 0.9614], ["O", 0.0547, 0.286, 0.8502], ["O", 0.5475, 0.1165, 0.8456], ["Ta", 0.2936, 0.6932, 0.8629], ["O", 0.5919, 0.0928, 0.7829], ["O", 0.8243, 0.6443, 0.6442], ["O", 0.94, 0.9803, 0.8541], ["Ta", 0.3869, 0.4346, 0.8864], ["O", 0.4876, 0.042, 0.9611], ["O", 0.4004, 0.5663, 0.7534], ["O", 0.35, 0.5558, 0.8632], ["Ta", 0.1314, 0.1845, 0.7233], ["O", 0.0233, 0.7196, 0.912], ["O", 0.9066, 0.9006, 0.7876], ["O", 0.2039, 0.8597, 0.6492], ["O", 0.6816, 0.821, 0.9593], ["Ga", 0.9435, 0.1361, 0.8713], ["O", 0.3342, 0.2079, 0.6451], ["O", 0.0069, 0.0072, 0.9604], ["O", 0.2102, 0.3368, 0.9037], ["O", 0.2094, 0.1079, 0.7529], ["O", 0.6951, 0.521, 0.6902], ["Ta", 0.2376, 0.9652, 0.7406], ["Ta", 0.8, 0.4068, 0.9288], ["O", 0.0311, 0.2104, 0.6922], ["Ta", 0.1155, 0.632, 0.9339], ["O", 0.317, 0.1497, 0.9598], ["Ta", 0.3377, 0.3559, 0.6628], ["Ta", 0.3922, 0.8723, 0.6739], ["O", 0.8239, 0.1358, 0.962], ["O", 0.8471, 0.7023, 0.9618], ["O", 0.8313, 0.3234, 0.6868], ["O", 0.1406, 0.548, 0.7473], ["Ta", 0.6067, 0.067, 0.7416], ["O", 0.695, 0.7321, 0.7422], ["Ta", 0.1919, 0.1976, 0.9315], ["Ga", 0.3449, 0.2786, 0.8202], ["O", 0.6671, 0.2434, 0.9094], ["Ta", 0.7066, 0.6915, 0.6719], ["O", 0.9996, 0.6617, 0.683], ["Ta", 0.019, 0.9518, 0.8221], ["Ta", 0.6742, 0.6511, 0.9362], ["O", 0.5011, 0.2875, 0.8066], ["Ta", 0.0646, 0.8686, 0.6761], ["O", 0.6645, 0.9853, 0.915], ["O", 0.8706, 0.815, 0.6923], ["O", 0.7387, 0.3724, 0.7782], ["O", 0.1315, 0.8013, 0.9598], ["O", 0.4839, 0.8481, 0.8698], ["O", 0.3664, 0.7245, 0.6497], ["O", 0.4886, 0.0081, 0.6461], ["O", 0.2466, 0.6289, 0.9599], ["O", 0.5431, 0.9744, 0.7007], ["O", 0.2915, 0.827, 0.837], ["Ta", 0.1585, 0.7308, 0.8064], ["O", 0.6543, 0.322, 0.96], ["O", 0.9713, 0.1203, 0.9117], ["O", 0.9711, 0.4655, 0.6433], ["O", 0.0291, 0.9588, 0.6461], ["O", 0.8056, 0.3305, 0.8303], ["O", 0.9507, 0.5021, 0.9615], ["O", 0.7425, 0.5308, 0.9187], ["O", 0.1912, 0.1042, 0.8176], ["Ta", 0.5834, 0.0389, 0.8785], ["O", 0.4308, 0.0391, 0.9044], ["O", 0.7863, 0.2191, 0.7418], ["O", 0.3485, 0.7147, 0.7112], ["O", 0.7651, 0.1015, 0.8671], ["O", 0.8346, 0.8331, 0.918], ["O", 0.9418, 0.0316, 0.7337], ["O", 0.2318, 0.8671, 0.7748], ["O", 0.5549, 0.6723, 0.6942], ["O", 0.1494, 0.3172, 0.7484], ["O", 0.4332, 0.0723, 0.7369], ["Ga", 0.9907, 0.3859, 0.8321], ["O", 0.1434, 0.0133, 0.9151], ["O", 0.1826, 0.357, 0.645], ["Ta", 0.8163, 0.4779, 0.6707], ["Ta", 0.6319, 0.2325, 0.811], ["O", 0.2298, 0.8449, 0.703], ["O", 0.9772, 0.4624, 0.912], ["O", 0.1599, 0.0251, 0.7012], ["O", 0.5027, 0.5074, 0.6466], ["Ta", 0.8087, 0.0014, 0.9355], ["Ta", 0.2293, 0.4737, 0.7776], ["O", 0.6832, 0.3609, 0.644], ["O", 0.547, 0.5308, 0.9628], ["O", 0.1115, 0.5762, 0.8417]]}, "definitions": "The barrier for holes is the channel's valence edge less the insulator's, and that for electrons is the insulator's conduction edge less the channel's. By our own rule, the glass's valence edge passes over one filled level for every 20 anions, which in oxides usually puts it 0.2 to 0.7 eV under the highest, and with nitrogen can put it further. Its conduction edge passes over up to as many empty levels that are spread over fewer than ten atoms.", "run_times": ["r²SCAN and HSE06 on the channel's crystal (4 atoms): 11 s on 16 vCPUs (Intel Xeon).", "melt, quench and vibrations of the glass with PET-MAD, 6 runs (102 atoms): 1,835 to 2,426 s each on 4 vCPUs (AMD EPYC).", "r²SCAN relaxation of the glass in the DFT code, 6 runs (102 atoms): 229 to 603 s each on 16 vCPUs (AMD EPYC).", "levels of the glass in the DFT code, once with HSE06 and twice with dielectric-dependent PBE0, 6 runs (102 atoms): 253 to 460 s each on 16 vCPUs (AMD EPYC, Intel Xeon).", "melt and quench of the insulator on the channel with PET-MAD, 10 runs (279 atoms): 1,104 to 1,583 s each on 16 vCPUs (AMD EPYC).", "r²SCAN relaxation of the stack in the DFT code, 10 runs (369 atoms): 309 to 1,101 s each on 16 vCPUs (AMD EPYC, Intel Xeon)."]}